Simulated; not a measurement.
{"formula": "V2MoMn3", "space_group": "P4/mmm", "property": "magnetic ground state among collinear orders", "method": {"name": "r²SCAN", "program": "dft", "known_error": "On metals of V to Ni other than oxides and halides in our tests, it told rightly whether a magnet has a net moment or is an antiferromagnet in 82 of 96, made strong magnets' net moments 14% too large on average, and gave moments to 13 of 22 that have no magnetic order. Its competing phases and elements may have used any of our builds. Put on one zero, their energies agreed within 0.13 meV per atom in nine of ten, but about one magnetic run in fifty ended in another state."}, "notes": ["The moments are spins alone, and a site's is that within a sphere whose radius is about 0.4 of its atom's shortest bond.", "A label such as Mn1 counts that element's sites, in the structure's order.", "The polarisation is averaged over about 0.1 eV.", "Moments that are too large can reverse the polarisation's sign, as they do in iron.", "In our tests r²SCAN made most magnetic metals' net moments too large, a few by over half. A weak moment can be several times too large, and even a large one may not be real.", "r²SCAN's large moments on V made several metals' volumes over 5% too large in our tests."], "caution": "Some of these results are doubtful; see the notes after them.", "structure": {"cell": {"a": 2.971, "c": 9.171}, "sites": [["V", "2g", 0, 0, 0.3364], ["Mo", "1a", 0, 0, 0], ["Mn", "1d", 0.5, 0.5, 0.5], ["Mn", "2h", 0.5, 0.5, 0.1751]], "relaxed_in": "r²SCAN", "starting_structure": "a calculated one from the Alexandria database"}, "values": {"magnetic_order": "ferrimagnetic", "kind_of_order_is_decided_in_this_method": true, "net_moment_μB_per_formula_unit": 2.03, "magnetisation_T": 0.29, "site_moments_μB": {"V": -1.94, "Mo": -0.92, "Mn1": 2.7, "Mn2": 2.65}, "spin_polarisation_at_fermi_level_percent": 22, "list_of_orders": [{"order": "the ground state's order (spins opposed in all of the Mn2–V pairs at 2.57 Å, none of the Mn2–Mn2 pairs at 2.97 Å and none at 3.21 Å)", "energy_meV_per_magnetic_atom": 0}, {"order": "spins opposed in all of the Mn2–V pairs at 2.57 Å, none of the Mn2–Mn2 pairs at 2.97 Å and all at 3.21 Å", "energy_meV_per_magnetic_atom": 38}, {"order": "no moments", "energy_meV_per_magnetic_atom": 232}]}, "ground_state": {"method": "r²SCAN", "program": "dft", "energy_above_hull_meV_per_atom": 88}, "notes_on_the_results": {"notes": ["By their coarse meshes of k-points, the list's energies can be several meV off.", "Spins are opposed in all of the Mn2–V pairs at 2.57 Å and in all of the Mn1–V pairs at 2.58 Å.", "This is the lowest state found from 36 collinear starts. The list's distances and energies, per V or Mn atom, are from rougher runs with fewer k-points, on the structure relaxed from parallel spins. Some spins of a parallel start turned over by themselves, so there is no relaxed parallel state to compare with. The list leaves out further states, from +237 up."]}}